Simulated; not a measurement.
{"formula": "Ca2Mn(BO3)2", "space_group": "P-1", "property": "orbital make-up of the electronic states", "method": {"name": "r²SCAN+U (U = 1.7 eV on Mn), with Löwdin's projections of the states", "program": "our DFT code", "known_error": "In our tests on eleven compounds of Cr to Ni, VASP's U, which acts on other orbitals than our DFT code's, gave the d states 1 to 9 points more of the valence edge, in one made the lowest empty state another band's, and moved the d states' centre up by up to 0.4 eV and the anion's p down by up to 0.6 in the five where those were compared, while another choice of orbitals often changes a share by 10 to 60% of itself."}, "notes": ["Our DFT code projects the states on free atoms' orbitals, made orthogonal by Löwdin's method, and our own script averages over energy, so counts and shares are approximate.", "A shell's centre is the mean energy of the middle 80% of its filled states, over all its element's atoms, and its marks are the means around their 10% and 90% points. Its count includes its share of the bonds, so a formally empty shell has one too.", "What a shell has below the lowest energy that is counted, as in the 2s bands of N, O and F, is left out, so its count can be short.", "Energies are from the valence-band top, and states are counted down to −12 eV. A shell may have gaps between its marks, so its centre is a mean and needn't be a level. Weight in a distant band can pull a mark far out, and the centre too.", "The U lowers the filled states of the shell that it acts on and raises the empty ones, so these figures depend on its size.", "The shares of the highest filled and the lowest empty state are means over any states that are degenerate with them. Those within 0.3 eV can differ, since a flatter band nearby can outweigh that state.", "The rest of the states lies in shells that aren't named, such as most elements' outer s, or in no orbital, as between the atoms. At the lowest empty state it is so large that the named shells are a poor description. Most metals' empty p shells aren't projected on, so their neighbours' counts and shares take in part of that weight.", "The empty d shell of Ca is projected on for the shares, and not for the counts.", "The d shell of Ca is wide enough to take in part of the neighbours' states, so its weight in the filled states can be too high.", "The remaining notes are on the crystal's structure and ground state.", "In our tests on oxides of divalent Mn or Ni, the gap in r²SCAN with a U was mostly too narrow, by up to 1.8 eV.", "r²SCAN+U can choose the wrong magnetic order, or give one to a crystal that really has none."], "values": {"filled_shells": {"Mn 3d": {"electrons_per_atom": 5.2, "centre_eV": -2.26, "lower_mark_eV": -5.2, "upper_mark_eV": -0.2}, "B 2p": {"electrons_per_atom": 1.1, "centre_eV": -5.77, "lower_mark_eV": -6.7, "upper_mark_eV": -3.9}, "O 2p": {"electrons_per_atom": 5.1, "centre_eV": -4.03, "lower_mark_eV": -6.9, "upper_mark_eV": -1.8}}, "shares_within_0.3_eV_of_the_valence_band_top_percent": {"Mn 3d": 54, "O 2p": 39, "B 2p": 2, "Ca 3d": 1, "the rest": 4}, "shares_within_0.3_eV_of_the_conduction_band_bottom_percent": {"Ca 3d": 45, "Mn 3d": 14, "O 2p": 8, "B 2p": 7, "the rest": 27}, "shares_of_the_highest_filled_state_percent": {"Mn 3d": 54, "O 2p": 40, "B 2p": 2, "the rest": 3}, "shares_of_the_lowest_empty_state_percent": {"Ca 3d": 38, "Mn 3d": 11, "O 2p": 6, "B 2p": 5, "the rest": 40}}, "structure": {"cell": {"a": 5.049, "b": 5.107, "c": 6.015, "alpha": 113.35, "beta": 91.77, "gamma": 119.53}, "sites": [["Ca", "2i", 0.2751, 0.4695, 0.6821], ["Mn", "1a", 0, 0, 0], ["B", "2i", 0.3394, 0.7912, 0.2468], ["O", "2i", 0.1923, 0.5134, 0.2931], ["O", "2i", 0.2209, 0.9966, 0.3086], ["O", "2i", 0.4241, 0.1557, 0.8671]], "relaxed_in": "r²SCAN+U (U = 1.7 eV on Mn)", "starting_structure": "a calculated one from the Alexandria database"}, "ground_state": {"method": "r²SCAN+U", "program": "our DFT code", "energy_above_hull_meV_per_atom": 24, "magnetic_order": "antiferromagnetic"}, "run_times": {"this_property": ["Our DFT code, r²SCAN+U single point with density of states, 2 runs (22 atoms, 80 k-points, 792-point k-mesh for the density of states, spin-polarised): 2.1 to 2.2 min each on 16 vCPUs (AMD EPYC).", "Of these, the runs added for the analysis of the shells (methods run: r²SCAN+U) used 35 vCPU-minutes.", "Of these, the runs added for the analysis of the band edges (methods run: r²SCAN+U) used 34 vCPU-minutes.", "A calculation may also rest on runs that weren't added for it."]}}